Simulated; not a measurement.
{"formula": "Nd3UO6Cl3", "space_group": "P6_3/m", "property": "band gap", "method": {"name": "HSE06, without phonons or spin–orbit coupling, but for the values that name the coupling", "program": "our DFT code", "known_error": "In our three tests on gaps that end in an empty f level, HSE06 without spin–orbit coupling lay 0 to 1.1 eV above the measured optical gap."}, "notes": ["Real 4f levels can lie within the gap, and absorb light below it.", "The remaining notes are on the crystal's structure and ground state.", "Nd is calculated as trivalent, with its 4f electrons held in the core, so their moment and levels are left out. Its PAW file is pslibrary's, regenerated with an added f projector that was set by agreement with VASP.", "The ground state's values with spin–orbit coupling are our DFT code's without it, plus the changes that VASP finds in r²SCAN, since our DFT code can't add it with our PAW files that hold 4f electrons in the core."], "caution": "The crystal's structure or ground state is in some doubt; see the notes after the results.", "structure": {"cell": {"a": 9.412, "c": 5.552}, "sites": [["Nd", "6h", 0.4047, 0.0905, 0.25], ["U", "2c", "1/3", "2/3", 0.25], ["O", "12i", 0.151, 0.5164, 0.006], ["Cl", "6h", 0.0587, 0.8104, 0.25]], "relaxed_in": "r²SCAN", "starting_structure": "a calculated one from the Materials Project"}, "values": {"band_gap_eV": 3.0, "gap_type": "direct", "valence_top_at": "Γ", "conduction_bottom_at": "Γ", "least_direct_gap_eV": 3.0, "band_gap_with_spin_orbit_eV": 2.73, "least_direct_gap_with_spin_orbit_eV": 2.73}, "ground_state": {"method": "r²SCAN", "program": "our DFT code", "energy_above_hull_meV_per_atom": 0, "band_gap_eV": 1.7, "band_gap_with_spin_orbit_eV": 1.43, "magnetic_order_without_4f_moments": "none"}, "notes_on_the_results": {"notes": ["The gap with spin–orbit coupling is HSE06's, less the 0.27 eV that the coupling takes from the gap in VASP's r²SCAN on this structure. That is only an estimate, and may be too wide, since VASP's band edges weren't searched for. The least direct gap with it is estimated in the same way. The coupling can't be added in our DFT code, since our PAW files with 4f electrons in the core are only scalar-relativistic.", "The remaining notes are on the crystal's structure and ground state.", "The ground state's band edges weren't searched for again with spin–orbit coupling, so its gap with that may be too wide."]}, "run_times": {"this_property": ["Our DFT code, HSE06 single point with band energies (26 atoms, 36 k-points, bands at 2 k-points): 4.7 min on 16 vCPUs (AMD EPYC)."]}}